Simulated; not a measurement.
{"formula": "Ba4SrAu2O8", "space_group": "I4/mmm", "property": "lattice thermal conductivity", "of": {"temperature_K": 300}, "method": {"name": "harmonic phonons by finite displacements in r²SCAN", "program": "Our DFT code for the forces and phonopy 4.13 for the interpolation, with our own scripts for the force constants and sums", "known_error": "In our tests of r²SCAN, 11 of 136 crystals with a measured structure had an imaginary mode, and in 7 crystals whose lowest mode was at 20i to 73i cm⁻¹, VASP's lay within 9 cm⁻¹ of it."}, "notes": ["Wavevectors q are in the reciprocal axes of the conventional cell.", "The values leave out spin–orbit coupling.", "The remaining notes are on the crystal's structure and ground state.", "In our tests on compounds of Rh, Ir, Pd, Pt or Au with oxygen or a halogen, the gap in r²SCAN was typically 30 to 50% narrower than HSE06's, which may itself be too wide."], "caution": "Some of these results are doubtful; see the notes after them.", "structure": {"cell": {"a": 8.555, "c": 6.987}, "sites": [["Ba", "8h", 0.2773, 0.2773, 0], ["Sr", "2a", 0, 0, 0], ["Au", "4d", 0, 0.5, 0.25], ["O", "16n", 0, 0.2614, 0.231]], "relaxed_in": "r²SCAN", "starting_structure": "a calculated one, made by putting other elements into a structure from the Materials Project or the Crystallography Open Database and relaxing it with the learned potential PET-OMat"}, "values": {"conductivity_W_per_m_K": null}, "ground_state": {"method": "r²SCAN", "program": "our DFT code", "energy_above_hull_meV_per_atom": 37, "magnetic_order": "none"}, "notes_on_the_results": {"notes": ["No conductivity was calculated, since the Boltzmann equation needs every phonon to be real.", "There are imaginary modes at 2 of the 4 wavevectors that were calculated. The lowest calculated mode is 38i cm⁻¹ at q = (1/2, 1/2, 0). It has 88% of its kinetic energy on Sr, and moves the atoms mostly along c. Sr moves furthest. So the crystal would distort at 0 K, unless zero-point motion prevents it. Heat can make such a structure stable, which harmonic phonons can't show."]}, "run_times": {"this_property": ["Our DFT code, r²SCAN single point (15 atoms, 128 k-points): 16 s on 4 vCPUs (AMD EPYC).", "Our DFT code, r²SCAN single point, 35 runs: from 12 s (15 atoms, 128 k-points) to 42 s (30 atoms, 64 k-points) on 16 vCPUs (AMD EPYC), summing to 16 min.", "Our DFT code, r²SCAN DFPT permittivity and Born charges with their ground state (15 atoms, 4×4×4 k-mesh, further k-points of its own for the field's response): 31 s on 16 vCPUs (AMD EPYC).", "phonopy, phonon spectrum and thermal properties from given force constants (15 atoms): 5 s on 4 vCPUs (AMD EPYC).", "phonopy, phonon density of states from given force constants (15 atoms): 3 s on 4 vCPUs (AMD EPYC).", "Together these used 4.5 vCPU-hours."]}}